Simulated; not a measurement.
{"formula": "BaAu2In2", "space_group": "I4/mmm", "property": "Bader charges", "method": {"name": "r²SCAN, with Bader's analysis of the density", "program": "our DFT code", "known_error": "In our tests on over 100 crystals, our DFT code's and VASP's mean charges of an element differed by 0.01 e in the median, and by about 0.3 e at most, in perchlorates, where our DFT code's match a calculation with all the electrons."}, "notes": ["A Bader charge is not an oxidation state: in a salt it's usually smaller, and in an alloy it also counts how the atoms share the space.", "Our own script averages the atoms' charges, and gives any maximum of the density on a bond between two like atoms of a non-metal or metalloid to those atoms.", "Electrons between the atoms, as in an electride, count as an atom's unless the density has a maximum there.", "The values leave out spin–orbit coupling."], "structure": {"cell": {"a": 4.642, "c": 12.181}, "sites": [["Ba", "2a", 0, 0, 0], ["Au", "4e", 0, 0, 0.3839], ["In", "4d", 0, 0.5, 0.25]], "relaxed_in": "r²SCAN", "starting_structure": "a calculated one from the Alexandria database"}, "values": {"mean_charges_e": {"Ba": 1.35, "Au": -1.02, "In": 0.35}, "mean_basin_volumes_Å3": {"Ba": 27.2, "Au": 29.1, "In": 22.9}}, "ground_state": {"method": "r²SCAN", "program": "our DFT code", "energy_above_hull_meV_per_atom": 10, "magnetic_order": "none"}, "notes_on_the_results": {"notes": ["The remaining notes are on the crystal's structure and ground state.", "The crystal lies 10 meV per atom above another structure of this formula, a measured one (COD 4308151) in space group Pnma."]}, "run_times": {"this_property": ["Our DFT code, r²SCAN single point with Bader charges (5 atoms, 800 k-points): 15 s on 4 vCPUs (AMD EPYC)."]}}